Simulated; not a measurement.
{"formula": "Ba2InGaO5", "space_group": "Imma", "property": "point defect", "of": {"defect": "In on Ga's site"}, "method": {"name": "HSE06 supercell at one k-point, with the atoms held where r²SCAN left them after a search in PBEsol, and corrected for its size", "program": "VASP 6.6.1, with our DFT code for the band gap and the permittivities, and pydefect 0.10.1 for the correction", "known_error": "This sort of defect wasn't checked systematically, but donors' levels deeper than 0.1 eV were 0.3 eV from measured ones on average, and anion vacancies' 0.5 eV; it binds localised holes less deeply than our study in r²SCAN, by up to 2 eV in the widest gaps."}, "notes": ["Charges from +2 to −2 were calculated, in a supercell of 90 atoms whose images lie 12.2 Å apart. There, at one mean-value k-point, away from Γ, VASP relaxed 18 defect structures with PBEsol, and then, with r²SCAN, the best at each charge that the defect held. A relaxation stops, often at its first step in the second functional, once it is predicted to gain under 4 meV more in the first or 8 meV in the second, and that gain is counted. One that runs out of steps may have up to 50 meV left. The size correction (after Kumagai and Oba) uses a static permittivity of 14.2 to 20.0 by axis.", "An electron that might trap itself beside it wasn't sought. Only the nearest neighbours are listed, so longer bonds may be left out.", "The remaining notes are on the crystal's structure and ground state.", "The gap of an oxide of Zn, Cd, In or tetravalent Sn in r²SCAN is often half the real one."], "caution": "Some of these results are doubtful; see the notes after them.", "values": {"host_band_gap_eV": 2.91, "stable_charges": [0], "transition_levels": []}, "structure": {"cell": {"a": 5.939, "b": 15.535, "c": 6.136}, "sites": [["Ba", "8h", 0, 0.1191, 0.5057], ["In", "4a", 0, 0, 0], ["Ga", "4e", 0, 0.25, 0.0651], ["O", "4c", 0.25, 0.25, 0.25], ["O", "8g", 0.25, 0.0113, 0.25], ["O", "8h", 0, 0.1459, 0.9296]], "relaxed_in": "r²SCAN", "starting_structure": "a calculated one from the Materials Project"}, "ground_state": {"method": "r²SCAN", "program": "our DFT code", "energy_above_hull_meV_per_atom": 0, "magnetic_order": "none"}, "notes_on_the_results": {"notes": ["VASP then ran HSE06 on four of the defect's structures and on the perfect cell, with the atoms held. Those are the states that were stable in r²SCAN or might become so, and the hybrid hasn't tested any other charge. The valence-band top is the perfect cell's highest level, moved by r²SCAN's step from its k-point to the true top, and the gap of 2.9 eV is HSE06's by our DFT code.", "The defect is neutral at every Fermi level, with no level found in the gap. No positive state was found to be stable in the gap (though the crossing (+1/0) lies only 0.30 eV inside the valence band). No negative state was found to be stable in the gap (though the crossing (0/−1) lies only 0.20 eV inside the conduction band).", "Counting from the valence-band top, the study from r²SCAN's energies, in the same gap, has (+1/0) at 0.04 eV. That study's energy at a charge of +1 isn't plain r²SCAN's, whose self-interaction tends to spread a carrier. The trapped hole's energy is taken from its orbital, as calculated in the same structure without that carrier.", "At a charge of 0, it has 4 O at 1.97 to 2.05 Å, where Ga had 4 O at 1.82 to 1.87 Å.", "HSE06 often makes so wide a gap too narrow, by a few tenths of an eV or, in the widest, by over 2 eV, so levels may lie further from one edge or both than is given, and one just inside the true gap may be missed.", "The remaining notes are on the crystal's structure and ground state.", "The crystal's relaxation began in space group Ima2 with 18 atoms in the primitive cell, and ended within 0.03 Å of the higher symmetry of space group Imma."]}, "run_times": {"this_property": ["Our DFT code, r²SCAN single point, 2 runs (18 atoms): 20 s (32 k-points) and 43 s (144 k-points) on 4 vCPUs (AMD EPYC).", "Our DFT code, HSE06 single point (18 atoms, 32 k-points): 62 s on 16 vCPUs (AMD EPYC).", "Our DFT code, r²SCAN single point with band energies (18 atoms, 64 k-points, bands at 4 k-points): 27 s on 4 vCPUs (AMD EPYC).", "Our DFT code, r²SCAN DFPT Γ-point phonons, permittivity and Born charges with their ground state (18 atoms, 64 k-points, further k-points of its own for the field's response): 2.1 min on 16 vCPUs (Intel Xeon).", "pydefect, finite-size charge corrections, 25 runs: 2 to 5 s each on 4 vCPUs (AMD EPYC), summing to 71 s.", "Its runs, timed or not, include those on the perfect crystal, and the semilocal search for the defect's structures."]}}